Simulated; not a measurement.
{"formula": "FeAlF6", "space_group": "R-3", "property": "lattice thermal conductivity", "of": {"temperature_K": 300}, "method": {"name": "the phonons' Boltzmann equation with three-phonon, four-phonon and isotope scattering but none by spins, and wave-like tunnelling between branches, on forces from r²SCAN+U", "program": "The DFT code, phono3py 4.13 and FourPhonon 1.3, with our own scripts for the force constants", "known_error": "In our test of r²SCAN near 300 K on 44 crystals that are bonded in three dimensions, it lay typically 13% above single crystals' measured values and 50% above polycrystals', and one in ten was off by a factor of 2. None of those was a metal or a magnet, or held hydrogen."}, "notes": ["The crystal is taken as perfectly ordered, and any mixing of its elements on one kind of site, as in a solid solution, would usually lower the conductivity, and greatly if their masses differ widely.", "The conductivity is a mean over directions, for the perfect lattice as it is at 0 K, whether or not that survives to this temperature.", "The force constants were fitted to the forces in 84 randomly displaced supercells, with Born charges found by perturbation theory with PBEsol+U, on the crystal as relaxed in that, with a U of 3.5 eV on Fe.", "The forces are those of the antiferromagnetic state that was calculated, at 0 K. Heat that the spins carry is left out, and so is their scattering of phonons. That scattering would lower the lattice's part, above all where the spins are disordered. In our test at 300 K, MnF₂, MnO and MnTe, and NiO and Fe₂O₃ with a U, came out at 0.7 to 1.4 times their measured conductivities, but Cr₂O₃ at 3.4 times.", "The strongest bonds set the cubic forces' share, which says little of a loosely held atom.", "The carriers' medians are weighted by the heat that each mode carries, and that of the free path needn't be the product of the other two. These medians follow whichever modes still carry the heat, so more scattering can raise them.", "Branches are counted from the lowest at each wavevector.", "The phonons' mesh has 1,089 wavevectors, and a listed mode's share of the heat is that of all its equivalent wavevectors together. The modes nearest Γ also stand for the longer waves that the mesh misses, so their shares, and those of the lowest frequencies, depend on the mesh.", "Tunnelling between branches is in the conductivity, and is left out of the shares of the heat and of the medians.", "The heat capacity and the diffusivity too are the vibrations' alone.", "Wavevectors q are in the reciprocal axes of the conventional cell.", "The remaining notes are on the crystal's structure and ground state.", "In our tests on five chlorides and bromides, the gap in r²SCAN with a U was up to 1.5 eV too narrow. We have tested no fluoride, whose gap may be several eV too narrow.", "r²SCAN+U can choose the wrong magnetic order, or give one to a crystal that really has none."], "structure": {"cell": {"a": 4.987, "c": 12.973}, "sites": [["Fe", "3a", 0, 0, 0], ["Al", "3b", 0, 0, 0.5], ["F", "18f", 0.013, 0.4046, 0.247]], "relaxed_in": "r²SCAN+U (U = 2.5 eV on Fe)", "starting_structure": "a calculated one from the Alexandria database"}, "values": {"conductivity_W_per_m_K": 8.9, "conductivity_by_axis_W_per_m_K": {"a": 7.8, "b": 7.8, "c": 11}, "isotopically_pure_conductivity_W_per_m_K": 8.9, "conductivity_in_100_nm_grains_W_per_m_K": 6.9, "conductivity_by_axis_within_one_100_nm_grain_W_per_m_K": {"a": 6.2, "b": 6.2, "c": 8.4}, "frequency_below_which_heat_is_carried_in_100_nm_grains_cm-1": {"50%": 106, "90%": 303}, "percent_of_heat_by_the_lowest_three_branches_in_100_nm_grains": 69, "lattice_thermal_diffusivity_mm2_per_s": 3.2, "isochoric_heat_capacity_MJ_per_m3_K": 2.8, "heat_carriers": {"median_free_path_nm": 18, "median_speed_km_per_s": 3.2, "median_lifetime_ps": 5.1, "percent_of_heat_capacity_that_carries_half_the_heat": 2.5}, "frequency_below_which_heat_is_carried_cm-1": {"50%": 91, "90%": 272}, "percent_of_heat_by_frequency_cm-1": {"0 to 50": 21, "50 to 100": 35, "100 to 150": 20, "150 to 200": 7, "200 to 250": 5, "250 to 300": 3, "300 to 350": 3, "350 to 400": 0, "400 to 450": 2, "over 450": 3}, "percent_of_heat_by_branch": {"1": 31, "2": 28, "3": 16, "4": 2, "5": 3, "6": 3, "7 to 24": 17}, "modes_that_carry_the_most_heat": [{"branch": 2, "at": "q = (1/11, 0, 0)", "equivalent_wavevectors": 6, "frequency_cm-1": 29, "speed_km_per_s": 4.9, "lifetime_ps": 36, "percent_of_heat": 4.1}, {"branch": 1, "at": "q = (1/11, 0, 0)", "equivalent_wavevectors": 6, "frequency_cm-1": 25, "speed_km_per_s": 4.7, "lifetime_ps": 34, "percent_of_heat": 3.4}, {"branch": 2, "at": "q = (0, 1/11, 1/3)", "equivalent_wavevectors": 6, "frequency_cm-1": 40, "speed_km_per_s": 4.5, "lifetime_ps": 26, "percent_of_heat": 2.6}, {"branch": 3, "at": "q = (1/11, 0, 0)", "equivalent_wavevectors": 6, "frequency_cm-1": 39, "speed_km_per_s": 6.3, "lifetime_ps": 14, "percent_of_heat": 2.5}, {"branch": 3, "at": "q = (0, 0, 1/3)", "equivalent_wavevectors": 2, "frequency_cm-1": 53, "speed_km_per_s": 6.0, "lifetime_ps": 24, "percent_of_heat": 2.0}, {"branch": 1, "at": "q = (0, 1/11, 1/3)", "equivalent_wavevectors": 6, "frequency_cm-1": 35, "speed_km_per_s": 3.4, "lifetime_ps": 25, "percent_of_heat": 1.4}, {"branch": 1, "at": "q = (1/11, 0, 1/3)", "equivalent_wavevectors": 6, "frequency_cm-1": 32, "speed_km_per_s": 2.9, "lifetime_ps": 30, "percent_of_heat": 1.2}, {"branch": 3, "at": "q = (1/11, 0, 1/3)", "equivalent_wavevectors": 6, "frequency_cm-1": 65, "speed_km_per_s": 5.5, "lifetime_ps": 8.0, "percent_of_heat": 1.2}], "heat_capacity_weighted_anharmonic_linewidth_percent_of_frequency": 1.8, "cubic_forces_at_classical_thermal_displacements_percent_of_harmonic": 17, "four_phonon_percent_of_heat_carrying_phonons_scattering": 9, "tunnelling_percent_of_conductivity": 4}, "ground_state": {"method": "r²SCAN+U", "program": "dft", "energy_above_hull_meV_per_atom": 13, "magnetic_order": "antiferromagnetic"}, "notes_on_the_results": {"notes": ["The conductivity would be 10% higher without four-phonon scattering, and 2% lower in the relaxation-time approximation.", "Our own correction for the longest sound waves, which phono3py's mesh samples poorly, gives 9% of the conductivity.", "The grains' walls are taken to scatter every phonon. The conductivity in grains includes 0.38 W/(m K) of tunnelling, which was calculated again with the walls' scattering added to the modes' widths. The values by axis within one grain include tunnelling.", "Tunnelling isn't calculated again for the mean values without four-phonon scattering and with one isotope of each element, but is held at 0.38 W/(m K).", "By the fitted force constants, the lowest optical mode at Γ is 122 cm⁻¹, with 100% of its kinetic energy on F; and the lowest mode of the waves that double the cell, at q = (0, 1/2, 1), is 93 cm⁻¹, with 51% of its kinetic energy on F, 33% on Fe and 16% on Al. A mode can be low because its atoms are heavy, so these shares needn't show which atom is held most loosely.", "A separate calculation of its harmonic spectrum, by frozen waves, found no imaginary mode at its own wavevectors."]}, "run_times": {"this_property": ["Drawing of randomly displaced supercells: 2 s on 4 vCPUs (AMD EPYC).", "r²SCAN+U single point, 88 runs (spin-polarised): from 8 s (48 atoms, 6 k-points) to 26 s (80 atoms, 2×2×2 k-mesh) on 16 vCPUs (AMD EPYC), summing to 23 min.", "PBEsol+U single point (16 atoms, 50 k-points, spin-polarised): 7 s on 4 vCPUs (AMD EPYC).", "PBEsol+U single point (16 atoms, 242 k-points, spin-polarised): 6 s on 16 vCPUs (AMD EPYC).", "PBEsol+U relaxation (16 atoms, 50 k-points, spin-polarised, 7 steps): 14 s on 4 vCPUs (AMD EPYC).", "PBEsol+U single point with band energies, 2 runs (16 atoms, 242 k-points, spin-polarised): 8 s (bands at 10 k-points) and 9 s (bands at 47 k-points) on 16 vCPUs (AMD EPYC).", "PBEsol+U DFPT permittivity and Born charges with their ground state (16 atoms, 49 k-points, further k-points of its own for the field's response, spin-polarised): 12 s on 16 vCPUs (AMD EPYC).", "phono3py and FourPhonon, phonon Boltzmann transport with three-phonon scattering and randomly sampled four-phonon processes, after a fit of force constants to given forces (8 atoms, 1,089 three-phonon q-points): 5.4 min on 16 vCPUs (Intel Xeon).", "Together these used 7.7 vCPU-hours."]}}